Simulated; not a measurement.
{"formula": "Sr2RhAl2", "space_group": "R-3m", "property": "Bader charges", "method": {"name": "r²SCAN, with Bader's analysis of the density", "program": "our DFT code", "known_error": "In our tests on over 100 crystals, our DFT code's and VASP's mean charges of an element differed by 0.01 e in the median, and by about 0.3 e at most, in perchlorates, where our DFT code's match a calculation with all the electrons."}, "notes": ["A Bader charge is not an oxidation state: in a salt it's usually smaller, and in an alloy it also counts how the atoms share the space.", "Our own script averages the atoms' charges, and gives any maximum of the density on a bond between two like atoms of a non-metal or metalloid to those atoms.", "Electrons between the atoms, as in an electride, count as an atom's unless the density has a maximum there.", "The remaining notes are on the crystal's structure and ground state.", "r²SCAN can give a metal moments that are too large, or that the real one lacks, and can choose the wrong order."], "structure": {"cell": {"a": 4.287, "c": 28.611}, "sites": [["Sr", "6c", 0, 0, 0.4303], ["Rh", "3a", 0, 0, 0], ["Al", "6c", 0, 0, 0.3156]], "relaxed_in": "r²SCAN", "starting_structure": "a calculated one from the Alexandria database"}, "values": {"mean_charges_e": {"Sr": 0.94, "Rh": -3.7, "Al": 0.91}, "mean_basin_volumes_Å3": {"Sr": 36.4, "Rh": 40.8, "Al": 19.1}}, "ground_state": {"method": "r²SCAN", "program": "our DFT code", "energy_above_hull_meV_per_atom": 75, "magnetic_order": "antiferromagnetic"}, "run_times": {"this_property": ["Our DFT code, r²SCAN single point with Bader charges (10 atoms, 361 k-points, spin-polarised): 18 s on 16 vCPUs (Intel Xeon)."]}}